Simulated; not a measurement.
{"formula": "BaBiF6", "space_group": "R-3m", "property": "magnetic ground state among collinear orders", "method": {"name": "r²SCAN", "program": "dft", "known_error": "On insulators without a U in our tests, it told rightly whether a magnet has a net moment or is an antiferromagnet in 124 of 135, missed measured ordered moments by 0.4 μB on average, and gave an order to 9 of 22 that really have none. Its competing phases and elements may have used any of our builds. Put on one zero, their energies agreed within 0.13 meV per atom in nine of ten, but about one magnetic run in fifty ended in another state."}, "notes": ["The moments are spins alone, and a site's is that within a sphere whose radius is about 0.4 of its atom's shortest bond.", "The values leave out spin–orbit coupling."], "caution": "Some of these results are doubtful; see the notes after them.", "structure": {"cell": {"a": 7.662, "c": 7.733}, "sites": [["Ba", "3a", 0, 0, 0], ["Bi", "3b", 0, 0, 0.5], ["F", "18h", 0.1227, 0.8773, 0.6783]], "relaxed_in": "r²SCAN", "starting_structure": "a calculated one from the Alexandria database"}, "values": {"magnetic_order": "antiferromagnetic", "kind_of_order_is_decided_in_this_method": true, "net_moment_μB_per_formula_unit": 0.0, "site_moments_μB": {"Bi": [0.13, -0.13], "F": [0.12, -0.12]}, "list_of_orders": [{"order": "the ground state's order", "energy_meV_per_magnetic_atom": -2.4}, {"order": "parallel spins", "energy_meV_per_magnetic_atom": 0}, {"order": "no moments", "energy_meV_per_magnetic_atom": 9.2}]}, "ground_state": {"method": "r²SCAN", "program": "dft", "energy_above_hull_meV_per_atom": 97}, "notes_on_the_results": {"notes": ["By their coarse meshes of k-points, the list's energies can be several meV off.", "Spins are parallel out to 2.13 Å, and opposed in 2/3 of the F–F pairs at 2.67 Å and in 1/3 at 2.80 Å. The spins form (101) layers 1.5 to 2.0 Å apart, three up and three down.", "This is the lowest state found from five collinear starts. The list's distances and energies, per Bi or F atom, are from rougher runs with fewer k-points, on the structure relaxed from parallel spins. With the full k-points, and relaxed only where that promised a gain, this state lies 2.4 meV per Bi or F atom below parallel spins. Relaxing this order promised next to no gain, so its structure is the one to which the parallel start relaxed. In the list, the states at 0 and +9.2 are metals.", "In r²SCAN, a gap as narrow as this crystal's is often half the real one, or less.", "By the formula's charges, its Bi has a partly filled s shell, so in the real crystal those ions may split into two valences, and have no moments. In our tests the lowest forms of BaBiO₃, SrBiO₃ and BiO₂ had two Bi sites and no moments."]}}